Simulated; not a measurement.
{"formula": "PdAu2Al6", "space_group": "Immm", "property": "Bader charges", "method": {"name": "r²SCAN, with Bader's analysis of the density", "program": "our DFT code", "known_error": "In our tests on over 100 crystals, our DFT code's and VASP's mean charges of an element differed by 0.01 e in the median, and by about 0.3 e at most, in perchlorates, where our DFT code's match a calculation with all the electrons."}, "notes": ["A Bader charge is not an oxidation state: in a salt it's usually smaller, and in an alloy it also counts how the atoms share the space.", "Our own script averages the atoms' charges, and gives any maximum of the density on a bond between two like atoms of a non-metal or metalloid to those atoms.", "Electrons between the atoms, as in an electride, count as an atom's unless the density has a maximum there.", "The values leave out spin–orbit coupling."], "structure": {"cell": {"a": 4.224, "b": 5.978, "c": 12.688}, "sites": [["Pd", "2a", 0, 0, 0], ["Au", "4i", 0, 0, 0.3334], ["Al", "4h", 0, 0.2591, 0.5], ["Al", "8l", 0, 0.2452, 0.1632]], "relaxed_in": "r²SCAN", "starting_structure": "a calculated one from the Alexandria database"}, "values": {"mean_charges_e": {"Pd": -3.65, "Au": -3.55, "Al": 1.79}, "mean_basin_volumes_Å3": {"Pd": 35.2, "Au": 37.5, "Al": 8.3}}, "ground_state": {"method": "r²SCAN", "program": "our DFT code", "energy_above_hull_meV_per_atom": 4, "magnetic_order": "none"}, "run_times": {"this_property": ["Our DFT code, r²SCAN single point with Bader charges (9 atoms, 540 k-points): 23 s on 4 vCPUs (AMD EPYC)."]}}